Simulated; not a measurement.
{"formula": "Mg3Ir2Ga", "space_group": "Fd-3m", "property": "relaxed structure and formation energy", "method": {"name": "r²SCAN", "program": "our DFT code", "known_error": "On alloys and other crystals with few anions or none in our tests, it missed measured formation enthalpies by 0.05 eV per atom and volumes by 1.5% on average. Its competing phases and elements may have used any of our builds. Put on one zero, their energies agreed within 0.13 meV per atom in nine of ten, but about one magnetic run in fifty ended in another state."}, "notes": ["A learned potential took the relaxation's first steps, and DFT finished it. No distortion of lower symmetry was looked for, except any that an order of spins or orbitals brings, so the crystal may be unstable against one.", "In our tests the cohesive energies of 22 transition metals missed by 0.4 eV per atom on average, and a compound carries its elements' errors in proportion.", "The states at the Fermi level are averaged over about 0.1 eV.", "The formation energy is relative to hcp Mg, fcc Ir and α-Ga.", "Our list of phases has no other structure of this formula, so none was compared."], "structure": {"origin_choice": 2, "cell": {"a": 11.727}, "sites": [["Mg", "48f", 0.4245, 0.125, 0.125], ["Ir", "32e", 0.2135, 0.2135, 0.2135], ["Ga", "16c", 0, 0, 0]], "relaxed_in": "r²SCAN", "before_relaxation": {"source": "a guess, made by putting other elements into another crystal's structure, and relaxing or resizing it with learned potentials", "space_group": "Fd-3m", "origin_choice": 2, "cell": {"a": 11.711}, "sites": [["Mg", "48f", 0.4256, 0.125, 0.125], ["Ir", "32e", 0.2126, 0.2126, 0.2126], ["Ga", "16c", 0, 0, 0]]}}, "values": {"formation_energy_eV_per_atom": -0.487, "energy_above_hull_meV_per_atom": 0, "cohesive_energy_eV_per_atom": 4.19, "band_gap_eV": 0.0, "states_at_fermi_level_per_eV_per_atom": 0.33, "unenhanced_sommerfeld_coefficient_mJ_per_K2_per_mol_of_atoms": 0.79, "density_g_per_cm3": 8.68, "volume_Å3_per_atom": 16.8, "magnetic_order": "none", "formation_energy_with_spin_orbit_eV_per_atom": -0.469, "band_gap_with_spin_orbit_eV": 0.0, "states_at_fermi_level_with_spin_orbit_per_eV_per_atom": 0.34, "dimensions_of_bonding": 3, "is_polar": false, "nearest_neighbours_Å": {"Ir–Ga": 2.58, "Mg–Ir": 2.72}, "neighbours": {"Mg": "4 Ir (2 at 2.72 and 2 at 2.88 Å), 2 Ga at 2.91 Å and 8 Mg (4 at 3.04 and 4 at 3.33 Å)", "Ir": "3 Ga at 2.58 Å, 6 Mg (3 at 2.72 and 3 at 2.88 Å) and 3 Ir at 2.93 Å [icosahedron]", "Ga": "6 Ir at 2.58 Å and 6 Mg at 2.91 Å [icosahedron]"}, "lowest_mixture_of_other_formulas": [{"formula": "Mg2Ir2Ga", "space_group": "P4/mbm", "share_of_atoms": 0.556, "formation_energy_eV_per_atom": -0.523, "structure_is_from": "OQMD"}, {"formula": "Mg3Ir", "space_group": "P6_3cm", "share_of_atoms": 0.222, "formation_energy_eV_per_atom": -0.35, "structure_is_from": "the Materials Project"}, {"formula": "Mg2IrGa", "space_group": "P6_3/mmc", "share_of_atoms": 0.222, "formation_energy_eV_per_atom": -0.508, "structure_is_from": "Alexandria"}], "energy_above_that_mixture_meV_per_atom": -5}, "notes_on_the_results": {"notes": ["The values with spin–orbit coupling rest on a further run, with no atom moved. All the others leave it out. In our tests on six compounds, our DFT code and VASP differed by 0.01 eV per atom on average in the coupling's effect on the formation energy. The coupling's change in the states at the Fermi level is only rough, above all near a band's edge, since its tetrahedra aren't corrected for the bands' curvature.", "The hull is built from a list of measured and predicted phases of these elements, in the same method. Most of those were relaxed by a learned potential and then loosely by DFT, which in a few left the potential's cell as it was. Where a further search of such a phase's structure and magnetic order ended lower and lowers the hull, that result counts.", "The relaxed crystal is itself among the listed phases, one built by analogy with a form of Mg₃Ni₂Ga.", "No lower state came from starting with parallel spins."]}, "run_times": {"relaxation_and_ground_state": ["The learned potential PET-MAD, first guess at the structure, which DFT may not use (24 atoms): 6 s on 4 vCPUs (AMD EPYC).", "Our DFT code, r²SCAN single point, 3 runs (24 atoms): from 14 s (5×5×5 k-mesh, light settings) to 31 s (6×6×6 k-mesh) on 4 vCPUs, summing to 69 s.", "Our DFT code, r²SCAN single point, 2 runs (24 atoms, 5×5×5 k-mesh, spin-polarised, light settings): 8 to 10 s each on 16 vCPUs (Intel Xeon).", "Our DFT code, r²SCAN relaxation (24 atoms, 5×5×5 k-mesh, 4 steps): 13 s on 16 vCPUs (Intel Xeon).", "Our DFT code, r²SCAN single point with band energies (24 atoms, 5×5×5 k-mesh, bands at 29 k-points): 12 s on 16 vCPUs (Intel Xeon).", "Our DFT code, r²SCAN single point with density of states (24 atoms, 4×4×4 k-mesh, 8×8×8 k-mesh for the density of states): 10 s on 16 vCPUs (Intel Xeon).", "Our DFT code, r²SCAN+SOC single point with density of states (24 atoms, 4×4×4 k-mesh, 8×8×8 k-mesh for the density of states): 54 s on 16 vCPUs (Intel Xeon).", "Together these used 34 vCPU-minutes."]}}